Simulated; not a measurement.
{"formula": "Bi3AlO6", "space_group": "Cmc2_1", "property": "electric field gradients and quadrupole couplings", "method": {"name": "r²SCAN", "program": "dft", "known_error": "In our tests on 74 crystals, 83 quadrupole couplings of various elements lay typically 10% from the measured ones, and within 25% four times in five, though small ones can be far off."}, "notes": ["The gradients are for atoms at rest. Vzz is the tensor's principal value of largest size. A coupling is the size of eQVzz/h, for the isotope's tabulated quadrupole moment Q (Stone, IAEA, INDC(NDS)-0833, 2021, and for Bi arXiv:2503.19488). A site's number counts its element's sites in the structure's order. The gradients are calculated with harder PAW data than usual, which can change the gradients at elements other than Bi by about a tenth.", "Spin–orbit coupling is left out, which can move the gradients at and beside Bi. In our tests it moved some heavy elements' by next to nothing, and Bi's in Bi₂Se₃ by over half.", "The remaining notes are on the crystal's structure and ground state.", "With spin–orbit coupling a gap in r²SCAN is usually too narrow, so it needn't be nearer the real one than the gap without."], "caution": "Some of these results are doubtful; see the notes after them.", "values": {"sites": {"Bi1": {"Vzz_1e21_V_per_m2": -32.1, "asymmetry": 0.79, "Vzz_axis": "at 42° to its shortest bond (to O)", "isotope": "209Bi", "quadrupole_coupling_size_MHz": 328, "highest_NQR_line_MHz": 51.8}, "Bi2": {"Vzz_1e21_V_per_m2": -21.2, "asymmetry": 0.24, "Vzz_axis": "at 16° to its shortest bond (to O)", "isotope": "209Bi", "quadrupole_coupling_size_MHz": 216, "highest_NQR_line_MHz": 35.8}, "Al": {"Vzz_1e21_V_per_m2": -2.75, "asymmetry": 0.6, "isotope": "27Al", "quadrupole_coupling_size_MHz": 9.75, "highest_NQR_line_MHz": 2.76}, "O1": {"Vzz_1e21_V_per_m2": 2.82, "asymmetry": 0.58, "isotope": "17O", "quadrupole_coupling_size_MHz": 1.75, "highest_NQR_line_MHz": 0.495}, "O2": {"Vzz_1e21_V_per_m2": -2.08, "asymmetry": 0.32, "isotope": "17O", "quadrupole_coupling_size_MHz": 1.29, "highest_NQR_line_MHz": 0.379}, "O3": {"Vzz_1e21_V_per_m2": 5.01, "asymmetry": 0.7, "isotope": "17O", "quadrupole_coupling_size_MHz": 3.1, "highest_NQR_line_MHz": 0.862}, "O4": {"Vzz_1e21_V_per_m2": 4.4, "asymmetry": 0.89, "isotope": "17O", "quadrupole_coupling_size_MHz": 2.72, "highest_NQR_line_MHz": 0.733}}}, "structure": {"cell": {"a": 9.379, "b": 11.699, "c": 5.453}, "sites": [["Bi", "4a", 0, 0.1037, 0], ["Bi", "8b", 0.1919, 0.3851, -0.0128], ["Al", "4a", 0, 0.3031, 0.5456], ["O", "4a", 0, 0.2757, 0.2301], ["O", "4a", 0, 0.4387, 0.6906], ["O", "8b", 0.1574, 0.246, 0.6874], ["O", "8b", 0.1538, 0.028, 0.2507]], "relaxed_in": "r²SCAN", "starting_structure": "a calculated one from the Alexandria database"}, "ground_state": {"method": "r²SCAN", "program": "dft", "energy_above_hull_meV_per_atom": 85, "magnetic_order": "none"}, "notes_on_the_results": {"notes": ["By Löwdin's projections, Bi1's p orbital along the axis of Vzz holds 0.58 electrons, and the two across it 0.52 each on average; Bi2's p orbital along the axis of Vzz holds 0.55 electrons, and the two across it 0.52 each on average. These counts move charge from anions to cations, so they compare only between sites with like neighbours, and to about 0.03 electron. In our tests an imbalance of under 0.2 electron followed the gradient poorly.", "Where the asymmetry is near 1, Vzz's sign and axis say little.", "The remaining notes are on the crystal's structure and ground state.", "Without spin–orbit coupling, a wide gap in r²SCAN of an oxide of Bi is typically within about 10% of the measured edge of absorption."]}, "run_times": {"this_property": ["r²SCAN single point with electric field gradients (20 atoms, 128 k-points, 800 eV cutoff): 50 s on 4 vCPUs (AMD EPYC).", "r²SCAN single point (20 atoms, 128 k-points): 24 s on 4 vCPUs (AMD EPYC).", "Together these used 4.9 vCPU-minutes."]}}